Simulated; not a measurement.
{"formula": "C16H17N3O2", "space_group": "P-1", "property": "band gap", "method": {"name": "HSE06, without phonons or spin–orbit coupling, but for the values that name the coupling", "program": "dft", "known_error": "In our tests on crystals of molecules or rare-gas atoms, HSE06's gap was 2 to 4.6 eV narrower than our G₀W₀'s and 3.8 narrower than one measured band gap, though 0.3 above one edge of absorption."}, "notes": ["Coordinates of k are in the reciprocal axes of the conventional cell."], "structure": {"cell": {"a": 8.328, "b": 8.852, "c": 10.249, "alpha": 74.11, "beta": 83.7, "gamma": 70.65}, "sites": [["C", "2i", 0.0263, 0.2748, 0.384], ["C", "2i", 0.0329, 0.7954, 0.4902], ["C", "2i", 0.045, 0.5563, 0.6727], ["C", "2i", 0.0607, 0.7077, 0.9903], ["C", "2i", 0.068, 0.7835, 0.0909], ["C", "2i", 0.1649, 0.7006, 0.4222], ["C", "2i", 0.1764, 0.4623, 0.605], ["C", "2i", 0.1855, 0.5599, 0.9822], ["C", "2i", 0.2013, 0.7105, 0.1813], ["C", "2i", 0.2415, 0.5313, 0.4794], ["C", "2i", 0.3012, 0.8905, 0.2734], ["C", "2i", 0.3172, 0.4869, 0.0742], ["C", "2i", 0.3068, 0.9175, 0.764], ["C", "2i", 0.3273, 0.5624, 0.1743], ["C", "2i", 0.3869, 0.4158, 0.4175], ["C", "2i", 0.4607, 0.4877, 0.2802], ["H", "2i", -0.0041, 0.4979, 0.7685], ["H", "2i", 0.0236, 0.0748, 0.5589], ["H", "2i", 0.0298, 0.103, 0.8997], ["H", "2i", 0.0437, 0.237, 0.0801], ["H", "2i", 0.1308, 0.1992, 0.3336], ["H", "2i", 0.1799, 0.5005, 0.9043], ["H", "2i", 0.1947, 0.8769, 0.7657], ["H", "2i", 0.2309, 0.3301, 0.6493], ["H", "2i", 0.3303, 0.9179, 0.0653], ["H", "2i", 0.3434, 0.3153, 0.4076], ["H", "2i", 0.333, 0.9416, 0.5592], ["H", "2i", 0.4136, 0.371, 0.0681], ["H", "2i", 0.4381, 1.0128, 0.137], ["H", "2i", 0.4353, 0.6108, 0.7494], ["H", "2i", 0.4898, 0.3561, 0.4906], ["H", "2i", 0.482, 0.9945, 0.6335], ["H", "2i", 0.4836, 0.4198, 0.7107], ["O", "2i", 0.3351, 0.9285, 0.3733], ["O", "2i", 0.3598, 0.9235, 0.8701], ["N", "2i", 0.2113, 0.7812, 0.2891], ["N", "2i", 0.3482, 0.9554, 0.1461], ["N", "2i", 0.3763, 0.9572, 0.6419]], "relaxed_in": "r²SCAN+rVV10", "starting_structure": "a measured one from the Crystallography Open Database"}, "values": {"band_gap_eV": 4.89, "gap_type": "indirect, but nearly direct", "valence_top_at": "zone-boundary point k = (0, 0, 0.5)", "conduction_bottom_at": "Γ", "least_direct_gap_eV": 4.91, "least_direct_gap_at": "Γ", "band_gap_with_spin_orbit_eV": 4.89}, "ground_state": {"method": "r²SCAN+rVV10", "program": "dft", "energy_above_hull_meV_per_atom": 144, "band_gap_eV": 4.06, "magnetic_order": "none"}, "notes_on_the_results": {"notes": ["Spin–orbit coupling doesn't change the gap in r²SCAN on this structure, and so is taken not to change HSE06's."]}, "run_times": {"this_property": ["HSE06 single point with band energies (76 atoms, 12 k-points, bands at 6 k-points): 18 s on 32 vCPUs (AMD EPYC).", "r²SCAN single point, 2 runs (76 atoms): 11 s (18 k-points) and 47 s (75 k-points) on 16 vCPUs (Intel Xeon).", "r²SCAN single point with band energies, 2 runs (76 atoms, 18 k-points): 38 s (bands at 37 k-points) and 60 s (bands at 95 k-points) on 16 vCPUs (Intel Xeon).", "r²SCAN+SOC single point with band energies (76 atoms, 18 k-points, with a search for the band edges over many further k-points): 50 s on 16 vCPUs (Intel Xeon).", "Together these used 65 vCPU-minutes.", "Of these, the runs added for a study of the band edges with spin–orbit coupling (methods run: r²SCAN, r²SCAN+SOC) used 55 vCPU-minutes.", "A calculation may also rest on runs that weren't added for it."]}}